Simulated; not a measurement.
{"formula": "Li4Hf3S8", "space_group": "R-3m", "property": "refractive index and optical absorption", "method": {"name": "r²SCAN by independent particles, moved to HSE06's gap, without excitons, local fields, phonons or spin–orbit coupling", "program": "dft", "known_error": "In our tests on 54 crystals with direct gaps over 1.2 eV, it missed the refractive index measured below the gap by 3% on average, while Abbe numbers were about a quarter too high, and absorption near the edge was often only half the measured."}, "notes": ["The onsets share the error of HSE06's gap. In our tests on 150 semiconductors to which it gave 1 to 4 eV, HSE06 missed the measured gap by 0.3 eV on average, and was up to about 1 eV too narrow in ionic ones.", "The remaining notes are on the crystal's structure and ground state.", "The gap in r²SCAN is typically 20 to 30% too narrow, by our tests."], "caution": "Some of these results are doubtful; see the notes after them.", "structure": {"cell": {"a": 7.355, "c": 19.292}, "sites": [["Li", "3a", 0, 0, 0], ["Li", "3b", 0, 0, 0.5], ["Li", "6c", 0, 0, 0.3653], ["Hf", "9d", 0.5, 0, 0.5], ["S", "6c", 0, 0, 0.2409], ["S", "18h", 0.1613, 0.8387, 0.0919]], "relaxed_in": "r²SCAN", "starting_structure": "a calculated one from the Alexandria database"}, "values": {"refractive_index_at_long_wavelengths": 2.48, "electronic_permittivity": 6.16, "refractive_index_at_589_nm": 2.78, "refractive_index_at_589_nm_by_polarisation": {"across c": 2.92, "along c": 2.45}, "birefringence_at_long_wavelengths": 0.244, "birefringence_at_589_nm": 0.472, "abbe_number": null, "onset_of_direct_absorption_at_1_per_μm_eV": 2.21, "onset_above_band_gap_eV": 0.03, "onset_of_direct_absorption_at_10_per_μm_eV": 3.14, "direct_absorption_at_589_nm_per_μm": 0, "efficiency_of_an_ideal_solar_cell_0.5_μm_thick_by_direct_absorption_percent": 18.0}, "ground_state": {"method": "r²SCAN", "program": "dft", "energy_above_hull_meV_per_atom": 33, "magnetic_order": "none"}, "notes_on_the_results": {"notes": ["Every transition is moved up by 0.54 eV, which makes the least direct gap 2.18 eV, as in HSE06. That is also its band gap.", "The transition across r²SCAN's least direct gap, at Γ, is weak: its Kane energy 2|p|²/m is 0.61 eV, as a mean over polarisations (0.92 across c and 0.00 along c). Several states lie at each end, and the Kane energy is summed over those at one end. The first transition at that point whose mean Kane energy is 1 eV or more lies 0.93 eV higher.", "Some polarisation reaches 1 per μm at 2.20 eV, and at 2.73 eV all of them do, a spread of 0.54 eV. By axis, it is first reached at 2.20 eV across c and 2.73 eV along c.", "Up to 9 eV, the mean ε₂, smoothed by 0.1 eV, has peaks of 5.5 at 3.5 eV, 8.6 at 4.3 eV and 9.2 at 7.3 eV.", "The mean index rises by 0.1853 from 656 to 486 nm, for an Abbe number of 9.6, which doesn't count, since the crystal absorbs at or near those wavelengths.", "Sunlight (AM1.5G) offers 11.0 mA/cm² above the band gap of 2.18 eV, of which a film 500 nm thick on a mirror, with no reflection at its front, absorbs 10.4. With only the radiative loss of a perfect absorber with that gap, a film's efficiency would be 18.0%.", "Spin–orbit coupling, which is left out, narrows the least direct gap by 0.07 eV, and may move the onsets by as much."]}, "run_times": {"this_property": ["HSE06 single point with band energies (15 atoms, 3×3×3 k-mesh, bands at 3 k-points): 19 s on 16 vCPUs (Intel Xeon).", "r²SCAN single point with independent-particle optics (15 atoms, 4×4×4 k-mesh, 143 bands, k·p interpolation between the k-points): 52 s on 4 vCPUs (Intel Xeon).", "r²SCAN single point with independent-particle optics (15 atoms, 4×4×4 k-mesh, 1 k-point for the optics, 40 empty bands): 18 s on 4 vCPUs (Intel Xeon).", "Together these used 9.7 vCPU-minutes."]}}